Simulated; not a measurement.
{"formula": "LiTlPo", "space_group": "P4/nmm", "property": "orbital make-up of the electronic states", "method": {"name": "r²SCAN+rVV10, with Löwdin's projections of the states", "program": "our DFT code", "known_error": "In our tests on 61 crystals, our DFT code and VASP agreed within 0.05 eV on a centre and 1 point on a share nine times in ten, but another choice of orbitals often changes a share by 10 to 60% of itself, and typically moves a centre by 0.1 eV, or by 0.3 for an early metal's d and 0.7 for a metal's p."}, "notes": ["Our DFT code projects the states on free atoms' orbitals, made orthogonal by Löwdin's method, and our own script averages over energy, so counts and shares are approximate.", "A shell's centre is the mean energy of the middle 80% of its filled states, over all its element's atoms, and its marks are the means around their 10% and 90% points. Its count includes its share of the bonds, so a formally empty shell has one too.", "Energies are from the valence-band top, and states are counted down to −17 eV. A shell may have gaps between its marks, so its centre is a mean and needn't be a level. Weight in a distant band can pull a mark far out, and the centre too.", "The shares of the highest filled and the lowest empty state are means over any states that are degenerate with them. Those within 0.3 eV can differ, since a flatter band nearby can outweigh that state.", "The rest of the states lies in shells that aren't named, such as most elements' outer s, or in no orbital, as between the atoms. Most metals' empty p shells aren't projected on, so their neighbours' counts and shares take in part of that weight.", "These states are calculated without spin–orbit coupling, which would split Po 6p and Tl 6p, and could mix or swap the make-up of the band edges.", "The remaining notes are on the crystal's structure and ground state.", "Nearly all the compounds of Po from which the hull is built are copies of like elements' compounds, so a missing competing phase is likelier than usual.", "The ground state's two gaps alone don't show whether spin–orbit coupling has inverted the bands.", "Without spin–orbit coupling, the gap in r²SCAN+rVV10 of a compound of Pb, Bi or Po can be far wider than the real one, as it is in PbTe and Bi₂Te₃.", "With spin–orbit coupling a gap in r²SCAN+rVV10 is usually too narrow, unless the bands are inverted, so it needn't be nearer the real one than the gap without."], "values": {"filled_shells": {"Tl 6s": {"electrons_per_atom": 1.9, "centre_eV": -5.11, "lower_mark_eV": -6.1, "upper_mark_eV": -0.9}, "Tl 6p": {"electrons_per_atom": 1.2, "centre_eV": -2.79, "lower_mark_eV": -10.4, "upper_mark_eV": -1.0}, "Po 6p": {"electrons_per_atom": 4.7, "centre_eV": -1.68, "lower_mark_eV": -3.9, "upper_mark_eV": -0.5}}, "shares_within_0.3_eV_of_the_valence_band_top_percent": {"Po 6p": 73, "Tl 6s": 18, "Tl 6p": 5, "the rest": 4}, "shares_within_0.3_eV_of_the_conduction_band_bottom_percent": {"Tl 6p": 75, "Po 6p": 8, "Tl 6s": 1, "the rest": 16}, "shares_of_the_highest_filled_state_percent": {"Po 6p": 76, "Tl 6s": 21, "the rest": 3}, "shares_of_the_lowest_empty_state_percent": {"Tl 6p": 77, "Po 6p": 8, "the rest": 15}}, "structure": {"origin_choice": 2, "cell": {"a": 4.886, "c": 7.477}, "sites": [["Li", "2a", 0.75, 0.25, 0], ["Tl", "2c", 0.25, 0.25, 0.3328], ["Po", "2c", 0.25, 0.25, 0.7862]], "relaxed_in": "r²SCAN+rVV10", "starting_structure": "a guess, made by putting other elements into another crystal's structure, with its cell estimated from like compounds, by learned potentials and a fit to DFT's volumes"}, "ground_state": {"method": "r²SCAN+rVV10", "program": "our DFT code", "energy_above_hull_meV_per_atom": 8, "magnetic_order": "none"}, "run_times": {"this_property": ["Our DFT code, r²SCAN+rVV10 single point with density of states (6 atoms, 100 k-points, 1,152-point k-mesh for the density of states): 19 s on 16 vCPUs (Intel Xeon)."]}}